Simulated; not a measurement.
{"formula": "In6WO12", "space_group": "R-3", "property": "point defect", "of": {"defect": "interstitial In"}, "method": {"name": "r²SCAN supercell at one k-point, searched from several starting structures in PBEsol, relaxed in VASP, given its energies by single points in our DFT code, corrected for its size, and set against HSE06's band edges, with VASP's changes of energy in a larger supercell of 152 atoms", "program": "VASP 6.6.1 for the supercells' structures, with our DFT code for their energies, our DFT code for the band edges and the permittivity, and pydefect 0.10.1 for the correction", "known_error": "This sort of defect wasn't checked systematically, but donors' levels deeper than 0.1 eV were 0.4 eV from measured ones on average, and anion vacancies' 0.6 eV; formation energies were 0.5 eV off for Schottky and Frenkel pairs, nearly all in halides, and a like calculation of neutral oxygen vacancies was 0.8 eV off; those tests had no larger supercell. All those tests but the oxygen vacancies' had VASP's energies for the supercells, and not our DFT code's. The cells weren't relaxed again in our DFT code, which would usually change the energies only slightly."}, "notes": ["Charges from +3 to −1 were calculated, in a supercell of 76 atoms whose images lie 9.5 Å apart. There, at one mean-value k-point, away from Γ, VASP relaxed 30 defect structures with PBEsol, and then, with r²SCAN, the best at each charge that the defect held. A relaxation stops, often at its first step in the second functional, once it is predicted to gain under 4 meV more in the first or 8 meV in the second, and that gain is counted. One that runs out of steps may have up to 50 meV left. The size correction (after Kumagai and Oba) uses a static permittivity of 18 to 45 by axis.", "Only its likeliest places were calculated, so a lower one may have been missed. Only the nearest neighbours are listed, so longer bonds may be left out. In such a compound of W, HSE06's gap may be too wide as well as too narrow, and the levels' depths err with it. The edges' error also passes into the formation energies of charged states, and of those with a shallow or localised carrier.", "The remaining notes are on the crystal's structure and ground state.", "The gap in r²SCAN is typically 20 to 30% too narrow, by our tests."], "values": {"host_band_gap_eV": 3.7, "stable_charges": null, "transition_levels": [{"charges": "+3/+2", "above_valence_band_eV": null, "below_conduction_band_eV": null}], "formation_energy_with_fermi_level_at_valence_band_top_eV": {"+3": -5.57, "+2": null}, "formation_energy_with_fermi_level_in_mid_gap_eV": -0.03, "growth_for_these_energies": {"favours_the_defect": "most", "chemical_potentials_from_elements_at_0_K_eV": {"In": -1.09}, "in_equilibrium_with": ["the phases into which the crystal would decompose, in its place", "solid In₂O₃ from the Materials Project", "solid In₂WO₆ (structure by analogy)", "solid W₉O₂₆ (structure by analogy)"]}, "opposite_growth": {"chemical_potentials_from_elements_at_0_K_eV": {"In": -2.98}, "in_equilibrium_with": ["the phases into which the crystal would decompose, in its place", "O₂ gas at 1000 K and 1 bar", "solid In₂O₃ from the Materials Project"], "adds_to_formation_energy_eV": 1.89}, "unpaired_electrons": {"+3": 0, "+2": 1}}, "structure": {"cell": {"a": 9.517, "c": 8.951}, "sites": [["In", "18f", 0.0331, 0.2492, 0.6442], ["W", "3a", 0, 0, 0], ["O", "18f", 0.0167, 0.1766, 0.8813], ["O", "18f", 0.0193, 0.2186, 0.3945]], "relaxed_in": "r²SCAN", "starting_structure": "a measured one from the Crystallography Open Database"}, "ground_state": {"method": "r²SCAN", "program": "our DFT code", "energy_above_hull_meV_per_atom": 7, "magnetic_order": "none"}, "notes_on_the_results": {"notes": ["Aligned by the mean electrostatic potential, HSE06's valence-band top lies 0.75 eV below r²SCAN's, and its conduction-band bottom 0.24 eV above r²SCAN's, whose gap is 2.71 eV with the supercell's settings. These values leave out spin–orbit coupling, which hardly changes the ground state's gap. Unless it is said below, a deep level stays put while those edges move, so its depth changes by that edge's shift.", "The formation energies and levels are from single points in our DFT code with r²SCAN, at the same k-point, on the structures that VASP relaxed: the perfect cell's and the defect's at charges of +3, +2, +1, 0 and −1, and also as the trapped electron distorts it. The elements' energies are our DFT code's too, as the chemical potentials are. The structures, the spins, the orbitals that decide which states count, the band masses, the changes in the larger supercell and the relaxation that follows a capture are VASP's. So are r²SCAN's own gap and band edges above.", "With r²SCAN, VASP also relaxed the states that are stable or nearly so in a larger supercell, of 152 atoms whose images lie 12.5 Å apart, and corrected them likewise. That changed their energies by −0.39 eV at +3. The results include those changes, while the structures, the relaxation that follows a capture and the energy of any state that wasn't run there are the first cell's. Counting from the valence-band top, the first cell alone gave (+3/+2) at 3.33 eV; (+2/+1) not settled; (+1/0) not settled. Not all of that is settled. A still larger cell might move the formation energy by up to as much again, either way. In the larger cell the trapped electron spread out. So it isn't settled that the electron traps itself, and its trapped structure may come from the first cell's small size.", "Not every state passed its checks in the larger supercell: at a charge of +2, a carrier that was held in the first cell didn't stay localised there (in the form with the electron trapped). So that cell gives no settled energy at a charge of +2. Any figure for a trapped electron that failed has the first cell's binding, and is only rough. That leaves the list of stable charges and the levels (+3/+2), (+2/+1) and (+1/0) unsettled.", "At so high a charge as +3, a cell of twice the volume isn't known to be more accurate than the first, so what rests on its change there is less sure.", "It isn't known whether the defect can turn negative.", "At a charge of +3, it has 6 O at 2.15 Å. At a charge of +2 the defect has the localised electron. 70% of its orbital is on one W. The W's 6 bonds to O, of 1.92 Å, change by between −0.04 and +0.09 Å.", "These energies put the crystal 7 meV per atom above its competing phases of other formulas, which is within the functional's error, so it is taken as level with them, which narrows the chemical potentials' range or fixes them. From its element at 0 K, whatever else that would form, it costs 1.09 eV less.", "No figures are given for its capture of a hole at a charge of +2, since the larger supercell changed the energies of the two charges very unequally, but the atoms' relaxation between them was calculated only in the smaller one.", "These further numbers aren't settled. States at a charge of +1 and 0 aren't counted, since this method can't put a further, loosely held electron on the same footing as the trapped first one. If they are counted, then by r²SCAN's own states, at +3, +2, +1, 0 and −1, without the trapped one, the metastable (+2/+1) lies 0.01 eV below the conduction-band bottom, and (+1/0) lies 0.29 eV inside the conduction band. A carrier in a wide orbital is counted from its band edge there, and moves with it from r²SCAN to HSE06. The energy of so spread an electron depends on the cell. At its one k-point, the perfect crystal's lowest empty level lies 0.66 eV above the conduction-band bottom.", "At a charge of +2 the electron was trapped only in the first supercell, so it may be shallow, and that charge's energy and levels aren't settled. Whether a charge more negative than +2 is stable isn't known, since that turns on an energy that this method can't give.", "These numbers aren't settled, and are only for information. The charges that came out stable are +3, +2, +1 and 0. With the Fermi level at the valence-band top, the formation energy came out at −2.25 eV at a charge of +2, 1.44 eV or less at +1 and 5.13 eV or less at 0. A bound isn't a run's energy, but that of the next charge with a weakly bound carrier added. A localised carrier's energy is from an orbital of the distorted cell without it, and moves with its band edge from r²SCAN to HSE06. Counted from the valence-band top, the runs put the level (+3/+2) at 3.33 eV.", "O₂ is taken as no richer than at 1000 K and 1 bar, and all else is at 0 K. With the Fermi level less than 1.86 eV above the valence-band top its energy is below zero, so it would form until it had pushed the Fermi level back."]}, "run_times": {"this_property": ["Our DFT code, r²SCAN single point, 8 runs: from 5 s (19 atoms, 54 k-points) to 1.9 min (77 atoms, 1 k-point, spin-polarised, charged cell) on 4 vCPUs (Intel Xeon), summing to 9.2 min.", "Our DFT code, HSE06 single point with band energies (19 atoms, 54 k-points, bands at 2 k-points): 58 s on 16 vCPUs (AMD EPYC).", "Our DFT code, r²SCAN single point with band energies, 2 runs (19 atoms, 100 k-points): 14 s (bands at 4 k-points) and 46 s (bands at 14 k-points) on 4 vCPUs (Intel Xeon).", "Our DFT code, r²SCAN DFPT Γ-point phonons, permittivity and Born charges with their ground state (19 atoms, 81 k-points, further k-points of its own for the field's response): 52 s on 16 vCPUs (AMD EPYC).", "pydefect, finite-size charge corrections, 43 runs: 2 to 8 s each on 4 vCPUs, summing to 2.2 min.", "Its runs, timed or not, include those on the perfect crystal, and any on an element, but not those behind its hull of competing phases."]}}